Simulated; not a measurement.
{"formula": "ZnCoSnF6", "space_group": "P312", "property": "magnetic ordering temperature, exchange couplings and magnons", "method": {"name": "r²SCAN+U (U = 2.3 eV on Co) fit to collinear orders' energies, with a classical Monte Carlo", "program": "The DFT code and UppASD 6.0.2", "known_error": "On oxides and fluorides with a U it was mostly too low, and came within a quarter of the measured ordering temperature for 7 of 9 in our first test but only 1 of 11 in a second, where it gave 0.1 to 2 times the measured one, and it was far too high for a ferromagnetic iodide."}, "notes": ["These values belong to the calculated collinear order, which may well not be the real one, and another order would have others.", "The couplings are from the energies of collinear orders, with the relaxed crystal held. 16 runs were made, in cells of up to 36 atoms. The k-meshes have 18 to 48 points.", "The model leaves out anisotropy, which can hold a collinear order against a small gain.", "The Curie–Weiss temperature is much rougher than an ordering temperature, and can have the wrong sign where couplings compete.", "A coupling's neighbours are the number of such pairs that an atom of its first site has, on average.", "With the same couplings, quantum spins S would have mean-field and Curie–Weiss temperatures (S + 1)/S times as large as these classical ones.", "With a U the couplings and magnons may still be too strong. Classical spins order too low, which can hide that in the temperature.", "The values leave out spin–orbit coupling.", "The remaining notes are on the crystal's structure and ground state.", "In our tests on five chlorides and bromides, the gap in r²SCAN with a U was up to 1.5 eV too narrow. We have tested no fluoride, whose gap may be several eV too narrow.", "r²SCAN+U can choose the wrong magnetic order, or give one to a crystal that really has none."], "caution": "Some of these results are doubtful; see the notes after them.", "values": {"neel_temperature_K": null, "mean_field_temperature_K": null, "curie_weiss_temperature_K": -2.1, "model_keeps_the_order": false, "magnon_bandwidth_meV": null, "mean_spins_with_what_they_induce_μB": {"Co": 3.0}, "chief_couplings": [{"pair": "Co–Co", "distance_Å": 5.08, "neighbours": 2, "spins": "opposed", "J_meV": -0.09}, {"pair": "Co–Co", "distance_Å": 5.37, "neighbours": 6, "spins": "67% opposed", "J_meV": -0.04}, {"pair": "Co–Co", "distance_Å": 7.39, "neighbours": 12, "spins": "33% opposed", "J_meV": -0.01}]}, "structure": {"cell": {"a": 5.366, "c": 5.081}, "sites": [["Zn", "1a", 0, 0, 0], ["Co", "1c", "1/3", "2/3", 0], ["Sn", "1f", "2/3", "1/3", 0.5], ["F", "6l", 0.0252, 0.3317, 0.7851]], "relaxed_in": "r²SCAN+U (U = 2.3 eV on Co)", "starting_structure": "a calculated one from the Alexandria database"}, "ground_state": {"method": "r²SCAN+U", "program": "dft", "energy_above_hull_meV_per_atom": 54, "magnetic_order": "antiferromagnetic", "kind_of_order_is_decided_in_this_method": false}, "notes_on_the_results": {"notes": ["They are fitted to E = −Σ J e·e over pairs of unit vectors, so a positive J favours parallel spins. There are 5 couplings, out to 9.3 Å, which take in those of longer bonds. Of the couplings, 1 is too small to tell from none, and taken as none. The fit misses the energies by 0.00 meV per spin, where those energies span 0.39 meV per spin.", "All of one atom's couplings add up to: Co +0.22 meV. In such a sum each counts as positive where it favours this order. In the model, parallel spins lie 0.39 meV per spin above this order, with the structure held.", "Cooled in UppASD, the model ends in a spiral or canted state, 0.02 meV per spin below this order. That gain is 17.4% of the cooled state's energy. In that state the Co–Co pairs at 5.37 Å that are parallel in this order have a mean cosine of −0.50, and the Co–Co pairs at 5.37 Å that are opposed in this order have a mean cosine of −0.50.", "In a classical Monte Carlo (UppASD) the cooled state orders at 0.55 K, against 1.0 K in mean field. Since that state isn't the collinear order that was calculated, neither of its temperatures is given as a value.", "The remaining notes are on the crystal's structure and ground state.", "The magnetic order is undecided, since the lowest states are too close to rank with confidence.", "The gap depends on the order: in r²SCAN+U and on the same k-points, another state, with a net moment of 3.0 μB per formula unit, has a gap that is 0.09 eV narrower."]}, "run_times": {"this_property": ["r²SCAN+U single point, 6 runs (18 atoms, spin-polarised): from 21 s (48 k-points) to 44 s (36 k-points) on 4 vCPUs (AMD EPYC), summing to 3.2 min.", "r²SCAN+U single point, 10 runs (36 atoms, spin-polarised): from 16 s (18 k-points) to 35 s (24 k-points) on 16 vCPUs (AMD EPYC), summing to 4.3 min.", "UppASD, classical Heisenberg Monte Carlo temperature scan with the model's ground state (2 spins and 20 couplings per cell, supercells of some thousands of spins): 46 s on 16 vCPUs (Intel Xeon).", "Together these used 94 vCPU-minutes."]}}